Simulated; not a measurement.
{"formula": "CeMgSi2", "space_group": "I4_1/amd", "property": "relaxed structure and formation energy", "method": {"name": "r²SCAN", "program": "dft", "known_error": "On alloys and other crystals with few anions or none in our tests, it missed measured formation enthalpies by 0.05 eV per atom and volumes by 1.5% on average."}, "notes": ["A learned potential took the relaxation's first steps, and DFT finished it. No distortion of lower symmetry was looked for, except any that an order of spins or orbitals brings, so the crystal may be unstable against one.", "The hull is built from a list of measured and predicted phases of these elements, in the same method. Most of those were relaxed by a learned potential and then loosely by DFT, which in a few left the potential's cell as it was.", "The states at the Fermi level are averaged over about 0.1 eV.", "A label such as Si1 counts that element's sites, in the structure's order.", "The formation energy is relative to fcc Ce, hcp Mg and diamond Si.", "Our list of phases has no other structure of this formula, so none was compared.", "r²SCAN leaves the 4f electron of trivalent Ce at the Fermi level, which can make an insulator a metal. A partly filled 4f shell has several states in r²SCAN, and a calculation can end in one that is up to 0.1 eV per atom above the lowest.", "r²SCAN can give a metal moments that are too large, or that the real one lacks, and can choose the wrong order.", "The moment on Ce is the spin alone, without the orbital moment, which opposes the spin and is usually larger."], "caution": "Some of these results are doubtful; see the notes after them.", "values": {"formation_energy_eV_per_atom": -0.582, "energy_above_hull_meV_per_atom": 0, "cohesive_energy_eV_per_atom": 4.34, "band_gap_eV": 0.0, "states_at_fermi_level_per_eV_per_atom": 0.42, "unenhanced_sommerfeld_coefficient_mJ_per_K2_per_mol_of_atoms": 0.98, "density_g_per_cm3": 4.38, "volume_Å3_per_atom": 20.9, "magnetic_order": "antiferromagnetic", "kind_of_order_is_decided_in_this_method": true, "net_moment_μB_per_formula_unit": 0.0, "dimensions_of_bonding": 3, "is_polar": false, "nearest_neighbours_Å": {"Si–Si": 2.31, "Mg–Si": 2.77, "Ce–Si": 3.12}, "neighbours": {"Ce": "10 Si (2 at 3.12, 4 at 3.20 and 4 at 3.25 Å) and 4 Mg at 3.56 Å", "Mg": "4 Si at 2.77 Å, 4 Mg at 3.01 Å and 4 Ce at 3.56 Å", "Si1": "3 Si (1 at 2.31 and 2 at 2.37 Å) and 6 Ce (2 at 3.12 and 4 at 3.25 Å)", "Si2": "1 Si at 2.31 Å, 4 Mg at 2.77 Å and 4 Ce at 3.20 Å"}, "lowest_mixture_of_other_formulas": [{"formula": "CeMg2Si2", "space_group": "P4/mmm", "share_of_atoms": 0.625, "formation_energy_eV_per_atom": -0.485, "structure_is_from": "the Materials Project"}, {"formula": "CeSi2", "space_group": "I4_1/amd", "share_of_atoms": 0.375, "formation_energy_eV_per_atom": -0.676, "structure_is_from": "the Materials Project"}], "energy_above_that_mixture_meV_per_atom": -25}, "structure": {"origin_choice": 2, "cell": {"a": 4.259, "c": 36.88}, "sites": [["Ce", "8e", 0, 0.25, 0.2975], ["Mg", "8e", 0, 0.25, 0.125], ["Si", "8e", 0, 0.25, 0.7642], ["Si", "8e", 0, 0.25, 0.8269]], "relaxed_in": "r²SCAN", "before_relaxation": {"source": "a calculated one from the Materials Project", "space_group": "I4_1/amd", "origin_choice": 2, "cell": {"a": 4.238, "c": 37.033}, "sites": [["Ce", "8e", 0, 0.25, 0.2973], ["Mg", "8e", 0, 0.25, 0.125], ["Si", "8e", 0, 0.25, 0.7644], ["Si", "8e", 0, 0.25, 0.8269]]}}, "notes_on_the_results": {"notes": ["The relaxed crystal is itself among the listed phases, one from the Materials Project, and the Materials Project or the COD lists a sample in its space group.", "In its magnetic order, a distortion shifts atoms by up to 0.02 Å, which is averaged out in the structure that is given."]}, "run_times": {"relaxation_and_ground_state": ["r²SCAN single point, 2 runs (16 atoms): 28 s (243 k-points, light settings) and 48 s (49 k-points, spin-polarised) on 4 vCPUs (AMD EPYC).", "r²SCAN single point, 14 runs (spin-polarised): from 26 s (16 atoms, 243 k-points, light settings) to 9.3 min (32 atoms, 100 k-points, light settings) on 16 vCPUs (AMD EPYC), summing to 38 min.", "r²SCAN single point (32 atoms, 196 k-points, spin-polarised): 13 min on 32 vCPUs (AMD EPYC).", "r²SCAN relaxation, 2 runs (spin-polarised): 98 s (16 atoms, 121 k-points, 6 steps) and 7.9 min (32 atoms, 75 k-points, 7 steps) on 16 vCPUs (AMD EPYC).", "r²SCAN single point, with its SCF unconverged (32 atoms, 196 k-points, spin-polarised): 6.2 min on 16 vCPUs (AMD EPYC).", "r²SCAN single point with band energies (32 atoms, 196 k-points, bands at 129 k-points, spin-polarised): 7.5 min on 16 vCPUs (AMD EPYC).", "Together these used 24 vCPU-hours."]}}